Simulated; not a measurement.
{"material": "rutile TiO₂, as a (101) film at +0.5% biaxial strain", "wanted": "its permittivity, soft modes and gap, as a capacitor's dielectric", "series": ["rutile TiO₂, as a (hkl) film at +0.5% biaxial strain: the film's plane changes", "rutile TiO₂, as a (101) film under biaxial strain: the strain changes"], "method": "Plane-wave PAW DFT in VASP 6.6.1 (a patched build, r10), at 0 K and without spin, in a neutral periodic cell, Ti₈O₁₆. It has a cutoff of 600 eV, mostly the GW potentials, a correction for Pulay stress, and 16 k-points, moved a quarter of a step off Γ. The learned potential PET-MAD searched for distortions from 33 shaken starts, and PBEsol relaxed its lowest minimum. Each functional relaxed the atoms and the lattice itself, and went on downhill wherever a vibration at Γ was unstable, alone or with a strain, whose stiffness was taken from the learned potential. So only distortions with this cell's period were tried. The film is a bulk cell with no surfaces, which can stretch and shear out of its plane. Its strain is counted from the stress-free cell's lattice in the same functional, made tetragonal at its own volume, and is positive in tension. Force constants are by central differences: along all 69 directions in PBEsol, and along the soft and polar ones (19 in r²SCAN+rVV10 and 15 in the LDA) in the others, with PBEsol's between the rest. Optical permittivities and Born charges are by perturbation theory, which VASP doesn't have for meta-GGAs. So each permittivity that is labelled r²SCAN+rVV10 has that functional's structure and forces, but PBEsol's optical part and Born charges on that structure. For fields of 1 MV/cm, the atoms are relaxed at fixed strain under the field's forces on their zero-field Born charges, with the symmetry that the field leaves. Gaps are on a finer mesh through Γ. A hybrid's is for the r²SCAN+rVV10 structure, as PBEsol's gap there plus the hybrid's change from it on a coarse mesh. The dielectric-dependent hybrid is PBE0 with its share of exact exchange set to 1 over PBEsol's mean optical permittivity there.", "definitions": "Permittivities are relative and at fixed strain, for one domain with classical ions at 0 K, and have no part from moving walls, hopping defects or carriers. a, b and c are the conventional axes of the ideal rutile structure, as this cell deforms them. Where it shears them, values along a, b and c are along the three perpendicular directions that lie nearest to them. A mean is a third of the trace. A numerical range is for every force constant being 0.1 eV/Å² stiffer or softer, and a permittivity is given as over a value where a direction that carries a dipole is too flat to resolve. The permittivity between two fields is the change in electric displacement over the change in field, each applied to the relaxed cell. An axis's soft mode is the lowest transverse vibration that gives at least a tenth of the ions' permittivity along it, or else the one that gives most. Where several give about a tenth, a slight change in the forces can change which that is. Even with no strain, a film's plane can split equal vibrations, and so their share. A negative frequency is an imaginary one. A polar distortion is one that allows a polarisation which the ions on their ideal sites wouldn't, and may be only a dopant's off-centring. Shifts are from the nearest ideal sites, less the anions' mean shift. Their polarisation has no part from the electrons, and includes that of the atoms that move around a dopant or vacancy, which isn't ferroelectricity. Space groups hold within 0.012 Å, and coordinations are Hoppe's effective ones. A cell's framework is the bonds of the cations on Ti's sites, up to 1.3 times each one's mean length. The cell counts as its phase while it keeps most of the ideal framework's bonds, gains few others, and keeps roughly its shape, so it may be tilted, distorted, or rebuilt around a dopant.", "known_errors": ["Against measurements, where the first method is judged by marks that were set beforehand. In these checks alone, a cell with any polar distortion counts as having a 1/ε of 0, since none of the measured crystals is ferroelectric.", "1/ε of rutile, anatase, SnO₂ and GeO₂ at room temperature, in r²SCAN+rVV10, PBEsol and the LDA: 7 values are off by a mean 27%, 31% and 21%, or with signs −23%, −31% and −19% (mark 20%). That misses.", "1/ε of rutile, titanates and BaZrO₃ under 50 K, in r²SCAN+rVV10, PBEsol and the LDA: 6 values are off by a mean 32%, 49% and 31%, or with signs −27%, −49% and −2.7% (mark 20%). That misses.", "1/ε between undoped oxides or their axes, in r²SCAN+rVV10, PBEsol and the LDA: 20 changes are off by 23%, 24% and 26% of their mean size (mark 50%); the sign is right in 20, 20 and 20 of 20 (mark 80%). That passes. Scored again afterwards, with each polar cell's own permittivity: 20 changes are off by 24%, 26% and 26% of their mean size; the sign is right in 20, 19 and 20 of 20.", "Anatase's soft mode under strain, with no measurement on strained rutile, in r²SCAN+rVV10, PBEsol and the LDA: 3 changes are off by 113%, 121% and 62% of their mean size (mark 50%); the sign is right in 3, 3 and 3 of 3 (mark 100%). That misses.", "SrTiO₃'s permittivity between ±1 MV/cm at room temperature, from a fit that is probably extrapolated, and which of two directions in rutile a field lowers more, in r²SCAN+rVV10, PBEsol and the LDA: 1 value is off by 39%, 54% and 17%, or with signs 39%, 54% and 17% (mark 30%); the sign is right in 1, 1 and 1 of 1 (mark 100%). That misses.", "Undoped oxides' soft modes at room temperature, in r²SCAN+rVV10, PBEsol and the LDA: 11 values are off by a mean 17%, 27% and 15%, or with signs −14%, −27% and −9% (mark 15%). That misses.", "Lattice constants from rutile to RuO₂, IrO₂ and SnO₂, in r²SCAN+rVV10, PBEsol and the LDA: 6 changes are off by 10%, 17% and 16% of their mean size (mark 20%); the sign is right in 6, 6 and 6 of 6 (mark 100%). That passes.", "Undoped oxides' lattice constants at room temperature, in r²SCAN+rVV10, PBEsol and the LDA: 12 values are off by a mean 0.2%, 0.3% and 1.2%, or with signs −0.2%, −0.3% and −1.2% (mark 0.5%). That passes.", "Undoped oxides' optical permittivity, which for the first method is PBEsol's on its structure, in r²SCAN+rVV10, PBEsol and the LDA: 7 values are off by a mean 15%, 16% and 15%, or with signs 15%, 16% and 15% (mark 10%). That misses.", "Undoped oxides' gaps, mostly optical ones, in HSE06, the dielectric-dependent hybrid, r²SCAN+rVV10, PBEsol and the LDA: 18 values are off by a mean 8%, 6%, 29%, 42% and 40%, or with signs −2.6%, 3.0%, −29%, −42% and −40% (mark 10%); 11 changes are off by 38%, 20%, 38%, 48% and 43% of their mean size (mark 50%); the sign is right in 10, 11, 10, 9 and 10 of 11 (mark 80%). That passes.", "Undoped rutile TiO₂ is much too soft here. Its permittivity in r²SCAN+rVV10 is about 270 along a and 440 along c, against a measured 90 and 167 at room temperature, and 115 and 251 at 4 K (Samara and Peercy). So it probably turns polar too readily with strain or dopants. In PBEsol even the stress-free crystal distorts, by its vibration at (½, ½, ¼), which the real one doesn't.", "A ferroelectric cell's permittivity is that of one frozen domain. So a dopant or strain that makes it more polar can lower it here, and yet raise it at room temperature, by bringing the Curie point nearer. No such permittivity has a check against measurements.", "A finer k-mesh moved a soft mode's force constant by up to 0.1 eV/Å² in rutile, anatase and SrTiO₃, which is about 3% of a permittivity of 100, and 30% of one of 1,000. Equivalent axes can differ by as much. Four cases were repeated whole on finer meshes, which moved their gaps by under 1%.", "In the first 63 repeats in Quantum ESPRESSO, with other potentials, PBEsol's 1/ε differed by a median 3%. Soft crystals differed more: KTaO₃'s permittivity was about 330 here and 2,500 there, and BaO's 109 and 75.", "The learned potential slightly favours polar forms. Of the first 135 cells that were searched again from another seed, two ended lower, by 1 and 4 meV per formula unit. "], "doubts": ["Some of these results are doubtful; see the notes after them."], "static_permittivity_normal_to_the_film": {"r²SCAN+rVV10": 428, "PBEsol": 550, "LDA": 333}, "static_permittivity_along_a_b_c": {"r²SCAN+rVV10": [328, 341, 570], "PBEsol": [239, 243, 770], "LDA": [231, 239, 429]}, "mean_static_permittivity": {"r²SCAN+rVV10": 413, "PBEsol": 418, "LDA": 299}, "principal_static_permittivities": {"r²SCAN+rVV10": [305, 341, 590], "PBEsol": [229, 243, 780], "LDA": [222, 239, 437]}, "optical_permittivity_along_a_b_c": {"PBEsol on the r²SCAN+rVV10 structure": [7.35, 7.36, 8.88], "PBEsol": [7.17, 7.19, 8.76], "LDA": [7.4, 7.42, 8.91]}, "normal to the film": {"static_permittivity's_numerical_range": {"r²SCAN+rVV10": [392, 472], "PBEsol": [485, 650], "LDA": [311, 358]}, "permittivity_between_fields_of_±1_MV_per_cm": {"r²SCAN+rVV10": 291, "PBEsol": 386, "LDA": 255}, "polarisation_gained_in_each_field_uC_per_cm2": {"r²SCAN+rVV10": [25.58, 25.72], "PBEsol": [33.99, 34.15], "LDA": [22.53, 22.53]}, "energy_stored_in_each_field_J_per_cm3": {"r²SCAN+rVV10": [10.47, 10.56], "PBEsol": [11.06, 11.09], "LDA": [9.92, 9.92]}}, "soft_mode_along_a_b_c_per_cm": {"r²SCAN+rVV10": [88, 99, 87], "PBEsol": [115, 91, 76], "LDA": [106, 118, 106]}, "its_share_of_the_ions'_permittivity": {"r²SCAN+rVV10": [0.32, 0.9, 0.14], "PBEsol": [0.23, 0.15, 0.16], "LDA": [0.28, 0.95, 0.83]}, "the_cell's_lowest_and_highest_optical_vibration_per_cm": {"PBEsol": [9, 789]}, "gap_eV": {"r²SCAN+rVV10": 2.21, "PBEsol": 1.88, "LDA": 1.84, "HSE06": 3.4, "dielectric-dependent hybrid": 3.0}, "dielectric-dependent_hybrid's_share_of_exact_exchange": 0.127, "space_group": {"r²SCAN+rVV10": "P1, barely polar", "PBEsol": "P1, barely polar", "LDA": "P2_1/c"}, "a_b_c_A": {"r²SCAN+rVV10": [4.596, 4.607, 2.947], "PBEsol": [4.606, 4.616, 2.936], "LDA": [4.562, 4.574, 2.916]}, "angles_deg": {"r²SCAN+rVV10": [90.0, 90.4, 90.0], "PBEsol": [90.0, 90.4, 90.0], "LDA": [90.0, 90.5, 90.0]}, "volume_per_formula_unit_A3": {"r²SCAN+rVV10": 31.2, "PBEsol": 31.22, "LDA": 30.42}, "mean_polar_shift_of_Ti_along_a_b_c_A": {"r²SCAN+rVV10": [0.0, 0.0, 0.0], "PBEsol": [0.0, 0.0, 0.0], "LDA": [0.0, 0.0, 0.0]}, "polarisation_of_the_ions'_shifts_by_formal_charges_uC_per_cm2": {"r²SCAN+rVV10": 0.0, "PBEsol": 0.0, "LDA": 0.0}, "saddles_that_it_left": {"PBEsol": ["Pc, with a vibration of 36i per cm, for a gain of 0.42 meV per formula unit"]}, "as_a_film": {"normal_along_a_b_c": [0.54, 0.0, 0.84], "mean_stress_in_the_plane_GPa": {"r²SCAN+rVV10": 1.9, "PBEsol": 1.7, "LDA": 2.0}, "energy_over_the_stress-free_cell_meV_per_formula_unit": {"r²SCAN+rVV10": 2.0, "PBEsol": 1.7, "LDA": 2.0}}, "what_explains_them_in_r²SCAN+rVV10": {"by_element": {"Ti": {"mean_bond_A": 1.957, "shortest_bond_A": 1.931, "coordination": 6.0, "largest_shift_A": 0.02, "mean_PBEsol_born_charge_along_a_b_c_e": [6.22, 6.25, 7.67]}, "O": {"largest_shift_A": 0.01, "mean_PBEsol_born_charge_along_a_b_c_e": [-3.11, -3.12, -3.84]}}, "framework's_bonds": {"ideal": 48, "lost": 0, "new": 0}, "valence_edge": {"over_the_mean_potential_at_the_oxygen_cores_eV": 122.77, "elements'_shares": {"O": 0.96}}, "conduction_edge": {"over_the_mean_potential_at_the_oxygen_cores_eV": 124.98, "elements'_shares": {"Ti": 0.97}}}, "changes": {"from": "rutile TiO₂, as a (101) film at 0% biaxial strain", "1000 over the static permittivity normal to the film": {"r²SCAN+rVV10": -0.3, "PBEsol": 0.4, "LDA": -0.4, "methods_agree_on_the_sign": "no"}, "1000 over the mean static permittivity": {"r²SCAN+rVV10": -0.7, "PBEsol": 0.3, "LDA": -0.8, "methods_agree_on_the_sign": "too close to tell"}, "the permittivity between fields of ±1 MV/cm normal to the film": {"r²SCAN+rVV10": 18.0, "PBEsol": 20.0, "LDA": 17.0, "methods_agree_on_the_sign": "yes"}, "the gap, in eV": {"r²SCAN+rVV10": 0.0, "PBEsol": 0.01, "LDA": 0.0, "HSE06": 0.0, "dielectric-dependent hybrid": 0.0, "methods_agree_on_the_sign": "too close to tell"}}, "r²SCAN+rVV10_structure": {"cell_A": [[4.596, 4.607, -0.018], [4.596, -4.607, -0.018], [-4.573, 0.0, -5.877]], "fractional_positions": {"Ti": "0.3728 0.8724 0.7500; 0.1224 0.6271 0.2499; 0.8772 0.3776 0.7500; 0.2535 0.2497 0.5000; 0.6275 0.1228 0.2500; 0.0002 0.0032 0.0000; 0.7465 0.7502 0.5000; 0.4997 0.4968 0.0000", "O": "0.3747 0.1797 0.7505; 0.3753 0.5700 0.7495; 0.0547 0.7497 0.5006; 0.4450 0.7503 0.4995; 0.1253 0.3203 0.2495; 0.1247 0.9299 0.2505; 0.1952 0.5003 0.9996; 0.8752 0.0702 0.7493; 0.8748 0.6800 0.7506; 0.5550 0.2498 0.5006; 0.9453 0.2502 0.4994; 0.6248 0.4298 0.2507; 0.3049 0.9998 0.0007; 0.6951 0.0002 0.9993; 0.6253 0.8200 0.2494; 0.8048 0.4997 0.0005"}}, "notes_on_the_results": {"doubts": ["In r²SCAN+rVV10 and PBEsol a vibration is so flat that the space group, and the directions of any tilts or polarisation, aren't settled."]}, "run_times": ["a search with the learned potential PET-MAD, 2 runs (24 atoms): 63 to 74 s each on 16 vCPUs (AMD EPYC, Intel Xeon).", "PBEsol relaxation in VASP, 7 runs (24 atoms): 243 to 577 s each on 16 vCPUs (AMD EPYC, Intel Xeon).", "PBEsol forces on displaced atoms in VASP, 22 runs (24 atoms): 512 to 1,217 s each on 16 vCPUs (AMD EPYC, Intel Xeon).", "r²SCAN+rVV10 relaxation in VASP, 3 runs (24 atoms): 1,033 to 1,492 s each on 16 vCPUs (AMD EPYC).", "PBEsol permittivity and Born charges by perturbation theory in VASP, 3 runs (24 atoms): 1,220 to 1,311 s each on 16 vCPUs (AMD EPYC).", "r²SCAN+rVV10 forces on displaced atoms in VASP, 13 runs (24 atoms): 575 to 1,435 s each on 16 vCPUs (AMD EPYC, Intel Xeon).", "r²SCAN+rVV10 relaxation under constant forces in VASP, 6 runs (24 atoms): 1,164 to 2,081 s each on 16 vCPUs (AMD EPYC, Intel Xeon).", "r²SCAN+rVV10 levels on a fine mesh in VASP (24 atoms): 864 s on 16 vCPUs (AMD EPYC).", "PBEsol relaxation under constant forces in VASP, 2 runs (24 atoms): 917 to 939 s each on 16 vCPUs (AMD EPYC).", "PBEsol levels on a fine mesh in VASP, 3 runs (24 atoms): 205 to 295 s each on 16 vCPUs (AMD EPYC).", "LDA relaxation in VASP, 2 runs (24 atoms): 531 to 877 s each on 16 vCPUs (AMD EPYC).", "LDA forces on displaced atoms in VASP, 2 runs (24 atoms): 286 to 1,172 s each on 16 vCPUs (AMD EPYC, Intel Xeon).", "LDA permittivity and Born charges by perturbation theory in VASP (24 atoms): 898 s on 16 vCPUs (AMD EPYC).", "LDA relaxation under constant forces in VASP (24 atoms): 439 s on 16 vCPUs (AMD EPYC).", "LDA levels on a fine mesh in VASP (24 atoms): 141 s on 16 vCPUs (Intel Xeon).", "HSE06 single point in VASP, 2 runs (24 atoms): 667 to 759 s each on 32 vCPUs (AMD EPYC).", "dielectric-dependent hybrid single point in VASP (24 atoms): 455 s on 32 vCPUs (AMD EPYC)."]}